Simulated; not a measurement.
{"formula": "Y4Zr3O12", "space_group": "P1", "property": "quasiparticle band gap", "method": {"name": "G₀W₀ from r²SCAN, without phonons or spin–orbit coupling, but for the values that name the coupling", "program": "dft", "known_error": "In our tests on 47 oxides of early transition metals, G₀W₀ from r²SCAN was nearly always too wide: by 0.3 eV on average against ten band gaps, and by 1.2 against 37 edges of absorption. With Ti, V or Cr that is probably partly because our basis is incomplete."}, "notes": ["For the gap with spin–orbit coupling, each band edge is moved as the coupling moves it in r²SCAN.", "Excitons absorb light below this gap: by some tens of meV in a covalent semiconductor, by up to several tenths of an eV in an oxide, and by 1 to 4 eV where molecular ions or separate groups, such as NO₂⁻ or VO₄³⁻, hold them.", "The DFT code gives the quasiparticle levels, and our own scripts extrapolate them in plane waves and k-points and interpolate them onto a denser mesh of k-points.", "Coordinates of k are in the reciprocal axes of the conventional cell."], "caution": "Some of these results are doubtful; see the notes after them.", "structure": {"cell": {"a": 6.373, "b": 6.394, "c": 6.392, "alpha": 98.85, "beta": 99.26, "gamma": 99.69}, "sites": [["Y", "1a", 0, 0, 0], ["Y", "1a", 0.0912, 0.2527, 0.5551], ["Y", "1a", 0.3928, 0.7812, 0.7246], ["Y", "1a", 0.5581, 0.0796, 0.2558], ["Zr", "1a", 0.3122, 0.5295, 0.1651], ["Zr", "1a", 0.7021, 0.3934, 0.8627], ["Zr", "1a", 0.8401, 0.7004, 0.4696], ["O", "1a", 0.0188, 0.3544, 0.954], ["O", "1a", 0.106, 0.9509, 0.679], ["O", "1a", 0.1141, 0.5733, 0.4223], ["O", "1a", 0.2724, 0.2283, 0.2738], ["O", "1a", 0.2769, 0.8077, 0.0493], ["O", "1a", 0.3815, 0.4461, 0.8044], ["O", "1a", 0.5209, 0.783, 0.4239], ["O", "1a", 0.6262, 0.0795, 0.9188], ["O", "1a", 0.6447, 0.4837, 0.1815], ["O", "1a", 0.7534, 0.3165, 0.5493], ["O", "1a", 0.7715, 0.7043, 0.7838], ["O", "1a", 0.8764, 0.9546, 0.2981]], "relaxed_in": "r²SCAN", "starting_structure": "a calculated one from the Materials Project"}, "values": {"band_gap_eV": 6.51, "gap_type": "indirect, but nearly direct", "valence_top_at": "Γ", "conduction_bottom_at": "zone-boundary point k = (−0.5, 0.5, 0.5)", "least_direct_gap_eV": 6.57, "least_direct_gap_at": "zone-boundary point k = (−0.5, 0.5, 0.5)", "numerical_error_eV": 0.09, "quasiparticle_weight_at_valence_top": 0.77, "quasiparticle_weight_at_conduction_bottom": 0.82, "gap_between_the_same_states_in_r²SCAN_eV": 4.84, "gap_between_the_same_states_with_bare_exchange_eV": 15.1, "band_gap_with_spin_orbit_eV": 6.5, "least_direct_gap_with_spin_orbit_eV": 6.57}, "ground_state": {"method": "r²SCAN", "program": "dft", "energy_above_hull_meV_per_atom": 7, "band_gap_eV": 4.84, "magnetic_order": "none"}, "notes_on_the_results": {"notes": ["Those differ slightly, which adds to the error of any difference between the runs, and can by itself fail a check.", "On 32 k-points, with the screening and the empty bands cut off at 100 eV, G₀W₀'s gap is an unconverged 6.11 eV. Extrapolating the mesh, from 8 and 32 points, changes that by 0.00 eV. Extrapolating the basis, by runs with harder PAW files and cutoffs of up to 260 eV on a coarser mesh, and by a remainder that is fitted to higher cutoffs in small cells, changes it by +0.41 eV. The numerical error is about ±0.09 eV, mostly from the basis.", "Spin–orbit coupling changes r²SCAN's gap by under 0.02 eV.", "The remaining notes are on the crystal's structure and ground state.", "The crystal lies 7 meV per atom above another structure of this formula, one from the Materials Project in space group P-1."]}, "run_times": {"this_property": ["G₀W₀@r²SCAN quasiparticle energies with their ground state, 2 runs (19 atoms, 641 bands, 100 eV screening cutoff): 9 s (2 k-points) and 2.0 min (8 k-points) on 4 vCPUs (Intel Xeon).", "G₀W₀@r²SCAN quasiparticle energies with their ground state (19 atoms, 32 k-points, 641 bands, 100 eV screening cutoff): 4.6 min on 16 vCPUs (Intel Xeon).", "G₀W₀@r²SCAN quasiparticle energies with their ground state, 2 runs (19 atoms, 2 k-points): 2.4 min (684 bands, 105 eV screening cutoff) and 7.2 min (1,274 bands, 165 eV screening cutoff) on 4 vCPUs (Intel Xeon).", "G₀W₀@r²SCAN quasiparticle energies with their ground state (19 atoms, 2 k-points, 2,446 bands, 260 eV screening cutoff): 9.7 min on 16 vCPUs (Intel Xeon).", "r²SCAN single point with band energies (19 atoms, 48 k-points, bands at 12 k-points): 29 s on 4 vCPUs (Intel Xeon).", "r²SCAN+SOC single point with band energies (19 atoms, 48 k-points, with a search for the band edges over many further k-points): 46 s on 16 vCPUs (Intel Xeon).", "Together these used 4.8 vCPU-hours."]}}